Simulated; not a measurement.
{"molecule": "GaH3(SMe2)", "what": "The cross section and rate for the ionisation of (dimethyl sulfide)trihydridogallium by electrons, with its polarisability, in the gas", "formula": "C2H9GaS", "ligands": {"SMe2": "dimethyl sulfide"}, "about": "Each species is calculated as one molecule in vacuum, in its lowest form found. Molecules are chosen to fill series, and some have never been made.", "series": ["The ions of MH3(SMe2), in the gas", "The ions of Ga(SMe2)X3, in the gas", "The ions of GaH3L (L neutral), in the gas"], "method": {"structure": "The lowest form found of the neutral, a singlet, from starts that the learned potential OrbMol-v2 proposed. It was relaxed in ωB97X-D3(BJ), in PySCF.", "cross_section": "The binary-encounter-Bethe (BEB) model of Kim and Rudd (Phys. Rev. A 50, 3954), a formula with no fitted constant, on the binding and kinetic energies of Hartree–Fock orbitals from PySCF 2.15.1. Those are in def2-TZVP. The level with the largest share (69%) of the orbital that ωB97X-D3(BJ)'s ion lacks is moved to ωB97M-V's vertical ionisation energy, as is any that lies above that, and the others keep Hartree–Fock's energies, which are often too deep. The rates depend strongly on those levels, so they're rougher than the peak. It's the total over all the ions that a collision gives, but leaves out excitation followed by autoionisation. Orbitals of like energies are listed together. Atoms beyond Ne have that basis uncontracted, and SBKJC core potentials, after Huo and Kim (Chem. Phys. Lett. 319, 576). Ionisation from those cores is left out.", "on_G₀W₀'s_levels": "The same sum, on ωB97X-D3(BJ)'s orbitals in that basis, with their binding energies from PySCF's G₀W₀ (density-fitted, by analytic continuation), and with no level moved. Each estimates a band of the photoelectron spectrum, without spin–orbit coupling, though beyond about 20 eV a real band often breaks up into satellites. Levels that DFT puts deeper than 40 eV only keep DFT's energies, and are marked so. A level's make-up is Löwdin's, in the free atoms' orbitals.", "dipole_and_polarisability": "ωB97M-V without its VV10 term, in PySCF, with all electrons in x2c-TZVPPall and diffuse functions. The polarisability is the electronic part alone, from the dipole in small static fields."}, "checks_against_measurements": ["On 13 measured peak cross sections of main-group molecules (etchants, CO2 and halides of Si, Ga, Ge and Sn), BEB on Hartree–Fock's levels is off by a mean of 1.54 Å² (20.6%), and it misses the limits that were set beforehand (20% in values, 50% in their differences, and 85% of those with the right sign). Its mean signed error is -9.8%, and its largest is 3.71 Å². Its differences between related molecules are 38% off, and 10 of the 11 that are clearly not zero have the right sign. On those 13, BEB on G₀W₀'s levels is off by 22.7%, and misses the limits too. On 7 more (alcohols, oxides of nitrogen and C2H2), which are too few to judge, the two are off by 12.5% and 20.6%, or 16.1% and 19.5% with a rough value for SiMe4.", "The rates, and the cross sections away from the peak, aren't checked.", "On 240 measured photoelectron bands up to 20 eV, of 50 small closed-shell molecules with no metal (matched in order), G₀W₀ is off by a mean of 0.24 eV (1.6%) and at most 1.0 eV, which passes the limit of 3% that was set beforehand. On 58 measured first bands of closed shells, many with heavy atoms, G₀W₀ is off by a mean of 0.15 eV (1.3%) and at most 0.5 eV, which passes the limit of 3% that was set beforehand. Radicals' aren't checked.", "On 16 measured polarisabilities (of hydrides, halides, three metallocenes and OsO4), ωB97M-V is off by a mean of 0.31 Å³ (3.6%), which passes the limit of 6% that was set beforehand, as do its trends. It had no case like this one, so this counts as unchecked."], "vertical_ionisation_energy_eV": {"ωB97M-V": 9.86, "PBE0-D3(BJ)": 9.57, "r²SCAN-D4": 9.4, "B2GP-PLYP-D3(BJ)": 9.86, "CCSD(T)": 9.96}, "Hartree–Fock_orbitals_[binding_eV,kinetic_eV,electrons]": [[10.6, 21.4, 2, "moved to the ionisation energy"], [10.7, 20.5, 2], [10.7, 23.7, 2], [12.9, 25.0, 2], [14.5, 29.2, 2], [15.5, 19.9, 2], [16.2, 27.2, 2], [16.6, 26.1, 2], [17.2, 24.0, 2], [17.7, 20.7, 2], [23.0, 26.1, 2], [26.7, 34.2, 2], [30.1, 55.3, 2], [30.7, 343.8, 10], [121.9, 166.8, 6], [177.9, 88.6, 2], [307.0, 435.9, 4]], "BEB_cross_section_Å²": {"10 eV": 0.0237, "12 eV": 0.729, "15 eV": 2.21, "20 eV": 5.16, "30 eV": 9.4, "50 eV": 12.7, "70 eV": 13.3, "100 eV": 12.8, "200 eV": 10.1, "500 eV": 5.98, "1000 eV": 3.69}, "its_peak": {"eV": 70, "Å²": 13.3}, "BEB_rate_coefficient_for_Maxwellian_electrons_m³_per_s": {"kT = 2 eV": {"value": 3.7e-16, "with_the_methods'_highest_and_lowest_ionisation_energies": [3.6e-16, 4.2e-16]}, "kT = 3 eV": {"value": 3e-15, "with_the_methods'_highest_and_lowest_ionisation_energies": [2.9e-15, 3.2e-15]}, "kT = 5 eV": {"value": 1.9e-14, "with_the_methods'_highest_and_lowest_ionisation_energies": [1.9e-14, 2e-14]}, "kT = 10 eV": {"value": 9.5e-14, "with_the_methods'_highest_and_lowest_ionisation_energies": [9.5e-14, 9.8e-14]}}, "on_G₀W₀'s_levels": {"G₀W₀_levels_[binding_eV,kinetic_eV,electrons,make-up]": [[10.2, 22.8, 4, "58% H 1s, 32% Ga 4p"], [10.2, 25.8, 2, "59% S 3p, 23% H 1s"], [12.3, 26.3, 2, "47% S 3p, 21% C 2p"], [13.8, 30.0, 2, "56% C 2p, 22% H 1s"], [14.6, 22.1, 2, "42% H 1s, 34% Ga 4s"], [15.2, 27.7, 2, "60% C 2p, 36% H 1s"], [15.6, 26.4, 2, "54% C 2p, 25% H 1s"], [16.2, 24.2, 2, "57% C 2p, 28% H 1s"], [16.5, 20.1, 2, "40% C 2p, 26% H 1s"], [20.6, 28.9, 2, "28% S 3s, 25% H 1s"], [23.7, 40.4, 2, "52% C 2s, 34% H 1s"], [24.9, 349.8, 10, "99% Ga 3d"], [26.1, 23.6, 2, "38% S 3s, 30% C 2s"], [104.1, 165.7, 6, "100% Ga 3p", "DFT's"], [154.9, 87.9, 2, "99% Ga 3s", "DFT's"], [280.9, 435.5, 4, "99% C 1s", "DFT's"]], "BEB_cross_section_Å²": {"12 eV": 0.824, "15 eV": 2.44, "20 eV": 5.79, "30 eV": 10.4, "50 eV": 14.0, "70 eV": 14.5, "100 eV": 13.9, "200 eV": 11.0, "500 eV": 6.54, "1000 eV": 4.03}, "its_peak": {"eV": 69, "Å²": 14.5}, "BEB_rate_coefficient_for_Maxwellian_electrons_m³_per_s": {"kT = 2 eV": 4.1e-16, "kT = 3 eV": 3.3e-15, "kT = 5 eV": 2.1e-14, "kT = 10 eV": 1.1e-13}, "agreement": "Its first level, at 10.12 eV, is 2% above ωB97M-V's vertical ionisation energy without its spin–orbit shift. Its peak is 9% above that on Hartree–Fock's levels, and its rate at kT = 3 eV is 12% above theirs."}, "in_ωB97M-V": {"dipole_moment_D": 4.37, "mean_polarisability_Å³": 12.4}, "atoms_in_ωB97X-D3(BJ)_Å": "Ga 0.000 0.000 0.000; H -0.117 -1.313 -0.865; H -0.754 1.303 -0.470; H 1.307 0.186 0.878; C -1.115 0.715 3.005; S -1.463 -0.638 1.880; C -0.467 -1.941 2.609; H -1.519 0.492 4.002; H -1.612 1.607 2.598; H -0.032 0.895 3.053; H 0.581 -1.618 2.678; H -0.535 -2.810 1.941; H -0.860 -2.208 3.600", "run_times": ["ωB97X-D3(BJ) relaxations of a neutral species, with its vibrations, and its single points in four functionals and with spin–orbit coupling, and its ions at that structure, its Hartree–Fock orbitals and its dipole in small fields, in PySCF (13 atoms): 582 s on 4 vCPUs (AMD EPYC).", "ωB97X-D3(BJ) single points of a neutral and its cation, with the neutral's Hartree–Fock orbitals and G0W0 levels, in PySCF (13 atoms): 80 s on 4 vCPUs (AMD EPYC)."]}